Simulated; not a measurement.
{"formula": "SrPd3Al5", "space_group": "Cmcm", "property": "Bader charges", "method": {"name": "r²SCAN, with Bader's analysis of the density", "program": "our DFT code", "known_error": "In our tests on over 100 crystals, our DFT code's and VASP's mean charges of an element differed by 0.01 e in the median, and by about 0.3 e at most, in perchlorates, where our DFT code's match a calculation with all the electrons."}, "notes": ["Sites are numbered by element in the order of the structure's list, and are given only where an element's atoms differ by 0.05 e or more.", "A Bader charge is not an oxidation state: in a salt it's usually smaller, and in an alloy it also counts how the atoms share the space.", "Our own script averages the atoms' charges, and gives any maximum of the density on a bond between two like atoms of a non-metal or metalloid to those atoms.", "Electrons between the atoms, as in an electride, count as an atom's unless the density has a maximum there."], "structure": {"cell": {"a": 4.138, "b": 12.869, "c": 12.722}, "sites": [["Sr", "4c", 0, 0.1598, 0.25], ["Pd", "4c", 0, 0.8748, 0.25], ["Pd", "8f", 0, 0.3925, 0.5405], ["Al", "4a", 0, 0, 0], ["Al", "8f", 0, 0.2011, 0.5594], ["Al", "8f", 0, 0.4374, 0.1485]], "relaxed_in": "r²SCAN", "starting_structure": "a calculated one from the Alexandria database"}, "values": {"mean_charges_e": {"Sr": 1.45, "Pd": -2.88, "Al": 1.44}, "charges_of_unlike_sites_e": {"Pd1": -2.62, "Pd2": -3.02, "Al1": 1.53, "Al2": 1.43, "Al3": 1.4}, "mean_basin_volumes_Å3": {"Sr": 20.1, "Pd": 32.8, "Al": 10.2}}, "ground_state": {"method": "r²SCAN", "program": "our DFT code", "energy_above_hull_meV_per_atom": 29, "magnetic_order": "none"}, "run_times": {"this_property": ["Our DFT code, r²SCAN single point with Bader charges (18 atoms, 288 k-points): 16 s on 16 vCPUs (AMD EPYC)."]}}